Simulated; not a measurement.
{"material": "amorphous Ta₀.₉Ti₀.₁O₂.₄₅ on GaN", "family": "amorphous insulators on GaN and silicon carbide", "design": {"channel": "GaN", "host": "Ta", "guest": "Ti", "share": 0.1, "nitrogen": 0}, "what": "one cell of amorphous Ta₀.₉Ti₀.₁O₂.₄₅", "formula": "Ta26Ti3O71", "method": "Quenched from the melt with the learned potential PET-MAD, which also gave the vibrations, and relaxed with its cell in r²SCAN (our DFT code). The gap with vibrations is from one snapshot, so its difference from the gap at rest is noisy. A gap is at Γ. It passes over one filled level for every 20 anions, and up to as many empty ones that are spread over fewer than ten atoms. The optical permittivity is from r²SCAN in VASP.", "check_against_measurements": {"summary": "Barriers for holes were compared with 18 photoemission values from three groups, mostly of simple oxides on GaN. A change of insulator within one group's values was 0.63 eV off, against 1.03 eV for predicting no change, but among the metal oxides alone it was hardly better than predicting no change. Barriers for electrons failed the same check (1.6 eV off, no better than no change), and oxynitrides, the interface's own dipole and the other properties are unchecked.", "properties": {"barrier for holes": {"bar": "missed, with an error in a change of 0.63 eV, where 0.5 was allowed and predicting no change gives 1.03", "least_change_taken_as_resolved": "0.65 eV"}}, "failed": {"barrier for electrons": "an error in a change of 1.63 eV, against a bar of 0.50 and 1.60 for predicting no change"}}, "known_limit": "Against 12 measured cases on GaN and SiC, ten of this method's conduction edges were within about 0.8 eV, as often high as low. MgO's was about 3 eV too low, and that of an oxide of Al and Ti 1.5 eV too high. So a change in the barrier for electrons between insulators was no better than predicting none.", "caveats": ["By our own rule, a cell is partly crystallised if its cations' strongest Bragg peak is over half a perfect crystal's. Glassy ones have 0.15 to 0.4 of it, and some lie between.", "The hybrid's gaps of these glasses can miss those of real films by about 2 eV either way. Silica's is 9.9 eV against a measured 8.9 (Afanas'ev and Stesmans, 2000), and MgO's barriers on GaN are 2.3 eV for holes and 0.1 for electrons, against a measured 1.2 and 2.8 (Supardan and colleagues, 2019)."], "quench_ps": 14.4, "partly_crystallised": false, "density_g_cm3": 6.973, "optical_permittivity_zz": 4.319, "gap_ev": {"r2scan": 3.87, "hse06": 4.96, "dielectric_dependent_pbe0": 5.553, "dielectric_dependent_pbe0_with_vibrations": 5.34}, "cations": {"Ta": {"anions_around": 5.654, "median_bond_angstrom": 1.95}, "Ti": {"anions_around": 5.0, "median_bond_angstrom": 1.887}}, "largest_force_left_ev_angstrom": 0.037, "structure_from_learned_potential": {"lattice_angstrom": [[11.228, 0.0, 0.0], [0.0, 11.228, 0.0], [0.0, 0.0, 11.228]], "sites_fractional": [["O", 0.3606, 0.9146, 0.7064], ["O", 0.0319, 0.3805, 0.4736], ["O", 0.004, 0.0719, 0.4665], ["Ta", 0.5453, 0.5893, 0.2766], ["Ta", 0.0343, 0.2025, 0.9666], ["O", 0.4751, 0.0866, 0.4125], ["O", 0.2337, 0.0238, 0.4021], ["Ta", 0.359, 0.5333, 0.0054], ["O", 0.7483, 0.6627, 0.8434], ["O", 0.1468, 0.7148, 0.7099], ["Ta", 0.2498, 0.6464, 0.3669], ["O", 0.9229, 0.7937, 0.7682], ["O", 0.8865, 0.458, 0.7777], ["Ta", 0.1437, 0.3805, 0.208], ["O", 0.6229, 0.7401, 0.2691], ["O", 0.0146, 0.4776, 0.2237], ["O", 0.1509, 0.9025, 0.848], ["O", 0.1926, 0.5695, 0.5069], ["O", 0.3799, 0.1535, 0.7088], ["O", 0.5759, 0.3261, 0.5608], ["Ta", 0.0889, 0.9273, 0.3933], ["Ta", 0.2376, 0.576, 0.6935], ["O", 0.6618, 0.5427, 0.1432], ["O", 0.6637, 0.1933, 0.8235], ["O", 0.8018, 0.9938, 0.1259], ["O", 0.7176, 0.0657, 0.5986], ["O", 0.9505, 0.0189, 0.7091], ["O", 0.7471, 0.9508, 0.8073], ["Ta", 0.2749, 0.0468, 0.7894], ["O", 0.6799, 0.1956, 0.3982], ["Ti", 0.9189, 0.4521, 0.9406], ["O", 0.649, 0.7742, 0.0347], ["Ta", 0.7903, 0.1069, 0.7565], ["O", 0.0265, 0.8548, 0.5376], ["Ta", 0.9837, 0.6589, 0.1878], ["Ta", 0.6335, 0.0376, 0.453], ["Ta", 0.4362, 0.3038, 0.6432], ["O", 0.1101, 0.4574, 0.6751], ["O", 0.6458, 0.2656, 0.075], ["Ta", 0.1982, 0.3806, 0.4885], ["O", 0.286, 0.7064, 0.9899], ["O", 0.7579, 0.7469, 0.5782], ["Ti", 0.4068, 0.0264, 0.0888], ["Ta", 0.6549, 0.6154, 0.9803], ["Ta", 0.668, 0.3629, 0.4103], ["Ta", 0.7537, 0.7923, 0.7429], ["O", 0.3333, 0.97, 0.9353], ["O", 0.2858, 0.5303, 0.8443], ["O", 0.7403, 0.4611, 0.9601], ["O", 0.1528, 0.655, 0.2284], ["O", 0.4286, 0.5952, 0.1507], ["O", 0.8495, 0.7808, 0.1545], ["O", 0.4534, 0.1432, 0.9672], ["O", 0.7076, 0.948, 0.3382], ["O", 0.8838, 0.6338, 0.3328], ["O", 0.1044, 0.2436, 0.1174], ["O", 0.4482, 0.3908, 0.008], ["Ta", 0.548, 0.2687, 0.9362], ["Ta", 0.8074, 0.6153, 0.4764], ["O", 0.2135, 0.8013, 0.4116], ["O", 0.1626, 0.0142, 0.658], ["Ti", 0.7486, 0.3791, 0.119], ["O", 0.9458, 0.5858, 0.0364], ["O", 0.3756, 0.6674, 0.6305], ["O", 0.0308, 0.0308, 0.0224], ["O", 0.651, 0.5639, 0.4258], ["O", 0.3647, 0.145, 0.1959], ["O", 0.2471, 0.4623, 0.3317], ["O", 0.578, 0.79, 0.7467], ["O", 0.0592, 0.8012, 0.0684], ["O", 0.5445, 0.962, 0.1374], ["O", 0.5421, 0.8928, 0.5165], ["O", 0.2304, 0.4556, 0.0864], ["O", 0.0526, 0.3629, 0.9092], ["O", 0.0113, 0.8206, 0.287], ["O", 0.9378, 0.5922, 0.58], ["O", 0.5073, 0.5966, 0.9203], ["O", 0.0356, 0.0292, 0.2577], ["Ta", 0.2122, 0.8473, 0.0051], ["Ta", 0.9461, 0.4274, 0.6263], ["O", 0.1843, 0.2618, 0.3399], ["O", 0.495, 0.352, 0.7897], ["O", 0.5389, 0.4147, 0.3144], ["O", 0.8899, 0.3283, 0.0548], ["Ta", 0.3273, 0.1497, 0.3586], ["O", 0.9063, 0.2423, 0.652], ["Ta", 0.688, 0.8691, 0.1739], ["Ta", 0.0369, 0.1367, 0.6086], ["O", 0.7751, 0.3768, 0.2796], ["Ta", 0.0573, 0.8624, 0.7033], ["O", 0.3276, 0.4315, 0.6189], ["O", 0.4158, 0.6487, 0.3752], ["O", 0.1639, 0.1538, 0.8621], ["O", 0.286, 0.9184, 0.1392], ["Ta", 0.4614, 0.8114, 0.6354], ["O", 0.3549, 0.2744, 0.476], ["O", 0.1655, 0.2417, 0.5968], ["O", 0.8918, 0.1646, 0.8816], ["Ta", 0.9599, 0.9374, 0.1426], ["O", 0.7974, 0.4377, 0.5185]]}, "structure_after_r2scan": {"lattice_angstrom": [[11.32, 0.006, -0.04], [0.006, 11.095, 0.072], [-0.04, 0.072, 11.347]], "sites_fractional": [["O", 0.3578, 0.9119, 0.7182], ["O", 0.0338, 0.3802, 0.4759], ["O", 0.0081, 0.0736, 0.4636], ["Ta", 0.5433, 0.5869, 0.2744], ["Ta", 0.0333, 0.2066, 0.9656], ["O", 0.4803, 0.0909, 0.4033], ["O", 0.2392, 0.0221, 0.4058], ["Ta", 0.36, 0.5323, 0.0032], ["O", 0.7485, 0.6613, 0.8438], ["O", 0.1506, 0.7149, 0.7088], ["Ta", 0.2519, 0.6446, 0.3646], ["O", 0.9225, 0.7885, 0.7611], ["O", 0.8847, 0.4585, 0.7751], ["Ta", 0.1448, 0.3795, 0.2059], ["O", 0.6237, 0.738, 0.2648], ["O", 0.0147, 0.475, 0.2204], ["O", 0.1462, 0.902, 0.8502], ["O", 0.197, 0.5671, 0.5052], ["O", 0.3775, 0.1531, 0.7127], ["O", 0.5732, 0.3238, 0.5551], ["Ta", 0.092, 0.9274, 0.3941], ["Ta", 0.2396, 0.574, 0.6925], ["O", 0.6597, 0.5414, 0.1408], ["O", 0.668, 0.1909, 0.8251], ["O", 0.8017, 0.0009, 0.1383], ["O", 0.7158, 0.0631, 0.6008], ["O", 0.9496, 0.0186, 0.704], ["O", 0.7522, 0.9489, 0.8092], ["Ta", 0.2699, 0.0482, 0.7914], ["O", 0.6881, 0.1934, 0.4014], ["Ti", 0.9148, 0.4564, 0.9389], ["O", 0.6558, 0.7797, 0.0339], ["Ta", 0.7916, 0.1058, 0.7539], ["O", 0.0308, 0.8555, 0.5385], ["Ta", 0.9817, 0.6589, 0.19], ["Ta", 0.6335, 0.0363, 0.454], ["Ta", 0.4373, 0.3019, 0.6419], ["O", 0.1076, 0.4617, 0.6794], ["O", 0.6469, 0.2636, 0.0747], ["Ta", 0.1983, 0.3784, 0.4867], ["O", 0.2805, 0.7043, 0.99], ["O", 0.7539, 0.7455, 0.578], ["Ti", 0.405, 0.0262, 0.0904], ["Ta", 0.6557, 0.6194, 0.9823], ["Ta", 0.671, 0.3622, 0.4097], ["Ta", 0.7533, 0.7909, 0.7415], ["O", 0.3241, 0.9752, 0.9407], ["O", 0.2911, 0.5294, 0.842], ["O", 0.7387, 0.4605, 0.9598], ["O", 0.1495, 0.6553, 0.2306], ["O", 0.4276, 0.5904, 0.1501], ["O", 0.8499, 0.7844, 0.1573], ["O", 0.4605, 0.1395, 0.9673], ["O", 0.704, 0.9429, 0.3428], ["O", 0.8827, 0.6306, 0.3315], ["O", 0.1056, 0.2435, 0.1157], ["O", 0.4486, 0.3885, 0.0003], ["Ta", 0.5528, 0.2671, 0.9345], ["Ta", 0.8052, 0.6169, 0.4739], ["O", 0.2137, 0.7996, 0.4105], ["O", 0.1605, 0.0151, 0.6607], ["Ti", 0.7494, 0.3776, 0.1179], ["O", 0.9382, 0.5886, 0.0388], ["O", 0.3761, 0.6675, 0.6305], ["O", 0.024, 0.0335, 0.0243], ["O", 0.6513, 0.5612, 0.4223], ["O", 0.36, 0.1454, 0.1931], ["O", 0.2472, 0.462, 0.33], ["O", 0.5792, 0.7916, 0.7477], ["O", 0.0574, 0.8034, 0.0745], ["O", 0.5433, 0.9614, 0.1398], ["O", 0.5342, 0.8996, 0.5231], ["O", 0.2329, 0.4558, 0.0863], ["O", 0.0509, 0.3712, 0.9121], ["O", 0.0086, 0.8209, 0.2918], ["O", 0.9372, 0.5943, 0.5751], ["O", 0.5071, 0.6053, 0.9259], ["O", 0.0452, 0.0307, 0.2569], ["Ta", 0.2086, 0.8471, 0.0077], ["Ta", 0.9473, 0.4298, 0.627], ["O", 0.185, 0.2606, 0.3398], ["O", 0.5006, 0.3483, 0.7848], ["O", 0.5399, 0.4113, 0.3138], ["O", 0.889, 0.3262, 0.0514], ["Ta", 0.3291, 0.1489, 0.3565], ["O", 0.9053, 0.2442, 0.6462], ["Ta", 0.6881, 0.872, 0.1756], ["Ta", 0.0354, 0.138, 0.6056], ["O", 0.7738, 0.3769, 0.2776], ["Ta", 0.0574, 0.8604, 0.7035], ["O", 0.3261, 0.428, 0.619], ["O", 0.4172, 0.6496, 0.3713], ["O", 0.1614, 0.158, 0.8635], ["O", 0.2883, 0.9131, 0.1402], ["Ta", 0.4587, 0.8138, 0.6418], ["O", 0.3521, 0.2694, 0.4781], ["O", 0.1654, 0.2421, 0.6006], ["O", 0.8977, 0.1681, 0.8728], ["Ta", 0.959, 0.941, 0.1483], ["O", 0.7982, 0.4382, 0.5176]]}, "run_times": ["r²SCAN and HSE06 on the channel's crystal in our DFT code (4 atoms): 11 s on 16 vCPUs (Intel Xeon).", "melt, quench and vibrations of the glass with PET-MAD, 6 runs (100 atoms): 1,506 to 2,053 s each on 4 vCPUs (AMD EPYC).", "r²SCAN relaxation of the glass in our DFT code, 6 runs (100 atoms): 267 to 587 s each on 16 vCPUs (AMD EPYC, Intel Xeon).", "levels of the glass in our DFT code, once with HSE06 and twice with dielectric-dependent PBE0, 6 runs (100 atoms): 223 to 721 s each on 16 vCPUs (AMD EPYC, Intel Xeon).", "melt and quench of the insulator on the channel with PET-MAD, 10 runs (277 atoms): 678 to 1,717 s each on 16 vCPUs (AMD EPYC, Intel Xeon).", "r²SCAN relaxation of the stack in our DFT code, 10 runs (367 atoms): 344 to 980 s each on 16 vCPUs (AMD EPYC, Intel Xeon)."]}